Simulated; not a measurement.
{"title": "The residual resistivity of Mo (bcc) with H between the sites, 6.0 for each 100 of all its sites", "composition, at.%": {"Mo": 94.3, "H": 5.7}, "the perfect crystal": "Mo (bcc), Im-3m (229)", "series": ["The residual resistivity of Mo (bcc) with H between the sites", "The residual resistivity of Mo (bcc) with defects, about 6 for each 100 of all the crystal's sites", "The residual resistivity of conductors with H between the sites, about 6 for each 100 of all the crystal's sites"], "method": "The Kubo–Greenwood formula, summed by our own script on the levels and velocities of plane-wave PAW DFT in VASP 6.6.1, in r²SCAN, PBEsol and LDA, all on structures that PBEsol relaxed at 400 eV on 2×2×2 k-points. Each method has one self-consistent run on each cell, on 8 other inequivalent k-points, at 400 eV, with a Gaussian smearing of 0.1 eV and the PBE PAW datasets H and Mo. The runs have no spin, and no moments were tried. A periodic cell conducts perfectly by itself, so each one's conductivity, as a mean over directions, was summed with an added scattering rate η of 0.1 to 0.5 eV (a Lorentzian's half width), and fitted to 1/(ρ + aη) + cη. The result is the cells' mean ρ, and the extrapolation is our own. The atoms are at rest, so it leaves out phonons, as well as grain boundaries, surfaces, spin–orbit coupling and localisation beyond the cell.", "structures found by": "Three supercells of different shapes each had 200 Mo sites. In each, 12 H atoms were put at random, but at least 2.1 Å apart, on images of one place. That place is the lowest that the learned potential PET-MAD found for a lone one, by relaxing it from 3 holes and points between neighbours. Each cell was shaken and relaxed on PET-MAD, and PBEsol then relaxed its atoms and its cell. The disorder is frozen in, and wasn't annealed. We didn't calculate whether the crystal would hold so much, or would hold it in this form, so a real film may instead have other defects, clusters or a second phase.", "our tests": "We compared about 680 of our results with about 3 defects for each 100 sites, in PBEsol, with the dilute limit by another method and program, which they needn't match exactly. In hosts with ample carriers, about 530 defects with no spin gave a median of 0.99 times that limit, with four fifths between 0.78 and 1.22 times, and all between 0.3 and 2.5. Another 70 weak scatterers, whose limit is under 5 µΩ·cm, gave 0.8 to 2.3 times, and 34 that were run with spin 0.2 to 1.9. In semimetals and other hosts with few carriers, 46 gave 0.1 to 3.3 times. That leaves out the cases that we call unresolved and ten whose guests lay in another place, and no larger amount was compared. The functionals share these errors, so their spread is no bound on them.", "lab check": "This method narrowly passed its lab check on crystals. r²SCAN (or PBEsol, for three with moments) was off by a factor of 1.32 on average, where our limit for passing is 1.35, against the measured residual resistivities of 21 crystals with 2 to 26% of vacancies or solutes. It gave 0.6 to 1.3 times the measured value, but 3.5 times for one nitride whose perfect crystal is unstable. It put in the right order all ten pairs that differ only in amount, and whose measured values differ by over 20%. None had interstitials or exchanged atoms, and none was of NiAl, TiN, Ru, Mo, Rh or Ir.", "results": {"r²SCAN": {"the residual resistivity, in µΩ·cm": 4.9, "the same from each cell alone, µΩ·cm": [6.1, 4.2, 4.4], "the same from η of 0.2 to 0.6 eV, µΩ·cm": 5.5, "the same for the perfect crystal, which should give zero, µΩ·cm": 0.1, "states at the Fermi level, per eV and atom": 0.54, "the perfect crystal's states there": 0.52}, "PBEsol": {"the residual resistivity, in µΩ·cm": 4.7, "the same from each cell alone, µΩ·cm": [5.1, 4.2, 4.8], "the same from η of 0.2 to 0.6 eV, µΩ·cm": 5.2, "the same for the perfect crystal, which should give zero, µΩ·cm": 0.1, "states at the Fermi level, per eV and atom": 0.61, "the perfect crystal's states there": 0.57}, "LDA": {"the residual resistivity, in µΩ·cm": 4.7, "the same from each cell alone, µΩ·cm": [5.1, 4.1, 4.8], "the same from η of 0.2 to 0.6 eV, µΩ·cm": 5.1, "the same for the perfect crystal, which should give zero, µΩ·cm": 0.1, "states at the Fermi level, per eV and atom": 0.63, "the perfect crystal's states there": 0.57}}, "the methods' range, as % of their mean": 4, "the resistivity over the number of defects for each 100 of all the sites, µΩ·cm": {"r²SCAN": 0.82, "PBEsol": 0.78, "LDA": 0.78}, "each element's rough share of the states at the Fermi level within the atoms' spheres, in r²SCAN, %": {"Mo": 100, "H": 0}, "the relaxed cells, in PBEsol": {"density, g/cm³": 10.4, "the perfect crystal's density, g/cm³": 10.5, "swelling over the perfect crystal with as many sites, % by volume (unsure by 0.5 points or more)": 1.2, "a guest's mean number of host atoms within 1.25 times its distance from the second nearest": {"Mo": 4.0}, "the largest principal strain of any cell against the perfect crystal, at equal volumes, % (unsure by up to 2 points)": 0.2, "rms move of the atoms from their sites, Å": 0.04, "shortest and typical distance from an atom of the first element to the nearest of the second, Å": {"H–H": [2.71, 3.55], "H–Mo": [1.82, 1.83], "Mo–Mo": [2.61, 2.67]}}, "the first cell": {"vectors, Å": [[-3.145, -6.272, -12.537], [3.146, -12.528, 6.261], [-14.111, -1.559, 4.686]], "atoms, Å": [["H", -3.92, -12.53, 1.56], ["H", -4.73, -9.37, -10.14], ["H", -2.42, -6.3, 1.56], ["H", -14.81, -9.41, -1.59], ["H", -7.83, -13.29, 9.37], ["H", -7.04, -6.25, 4.7], ["H", -12.52, -7.84, -0.76], ["H", -7.83, -15.67, 5.46], ["H", -2.35, -10.96, 0.01], ["H", -1.57, -8.69, -3.11], ["H", -3.17, -8.62, -7.81], ["H", -9.39, -10.96, 7.05], ["Mo", -9.32, -18.76, -3.14], ["Mo", -7.82, -17.22, -4.71], ["Mo", -6.27, -15.66, -6.27], ["Mo", -6.26, -18.79, -3.15], ["Mo", -4.7, -17.23, -4.71], ["Mo", -3.14, -15.66, -6.27], ["Mo", -1.58, -14.09, -7.83], ["Mo", -1.57, -17.22, -4.71], ["Mo", -14.12, -14.1, -4.72], ["Mo", -12.55, -12.53, -6.28], ["Mo", -14.12, -17.22, -1.58], ["Mo", -12.54, -15.65, -3.14], ["Mo", -10.97, -14.1, -4.71], ["Mo", -9.38, -12.53, -6.2], ["Mo", -7.86, -10.95, -7.82], ["Mo", -6.37, -9.4, -9.36], ["Mo", -4.72, -7.76, -11.02], ["Mo", -12.55, -18.78, -0.03], ["Mo", -10.97, -17.22, -1.57], ["Mo", -9.39, -15.65, -3.14], ["Mo", -7.83, -14.1, -4.7], ["Mo", -6.27, -12.53, -6.26], ["Mo", -4.72, -10.98, -7.83], ["Mo", -3.05, -9.45, -9.44], ["Mo", -7.83, -17.22, -1.58], ["Mo", -6.27, -15.66, -3.15], ["Mo", -4.7, -14.1, -4.71], ["Mo", -3.14, -12.55, -6.27], ["Mo", -1.55, -10.99, -7.84], ["Mo", -4.71, -17.23, -1.58], ["Mo", -3.13, -15.67, -3.14], ["Mo", -1.57, -14.1, -4.71], ["Mo", 0.0, -15.67, -3.15], ["Mo", -15.68, -9.39, -6.29], ["Mo", -14.12, -7.86, -7.79], ["Mo", -14.1, -10.97, -4.72], ["Mo", -12.55, -9.39, -6.27], ["Mo", -10.98, -7.82, -7.84], ["Mo", -14.1, -14.12, -1.59], ["Mo", -12.52, -12.54, -3.16], ["Mo", -10.98, -10.97, -4.71], ["Mo", -9.42, -9.4, -6.27], ["Mo", -7.87, -7.82, -7.83], ["Mo", -6.3, -6.25, -9.41], ["Mo", -12.54, -15.67, -0.02], ["Mo", -10.97, -14.1, -1.59], ["Mo", -9.4, -12.53, -3.14], ["Mo", -7.84, -10.96, -4.7], ["Mo", -6.28, -9.4, -6.26], ["Mo", -4.8, -7.78, -7.84], ["Mo", -3.15, -6.25, -9.43], ["Mo", -10.97, -17.22, 1.54], ["Mo", -9.4, -15.66, -0.02], ["Mo", -7.83, -14.09, -1.58], ["Mo", -6.27, -12.54, -3.14], ["Mo", -4.72, -10.99, -4.71], ["Mo", -3.15, -9.46, -6.19], ["Mo", -15.65, -9.35, -3.22], ["Mo", -7.83, -17.23, 1.54], ["Mo", -6.28, -15.67, -0.02], ["Mo", -4.71, -14.12, -1.58], ["Mo", -3.14, -12.55, -3.15], ["Mo", -1.56, -11.0, -4.71], ["Mo", -3.13, -15.68, -0.02], ["Mo", -1.56, -14.11, -1.59], ["Mo", 0.02, -12.56, -3.15], ["Mo", 0.0, -15.66, -0.01], ["Mo", -14.11, -7.82, -4.73], ["Mo", -12.55, -6.26, -6.28], ["Mo", -14.07, -11.07, -1.59], ["Mo", -12.53, -9.41, -3.17], ["Mo", -10.98, -7.83, -4.72], ["Mo", -9.41, -6.27, -6.28], ["Mo", -12.51, -12.57, -0.02], ["Mo", -10.96, -10.97, -1.59], ["Mo", -9.4, -9.41, -3.15], ["Mo", -7.84, -7.83, -4.71], ["Mo", -6.29, -6.26, -6.27], ["Mo", -4.72, -4.69, -7.85], ["Mo", -12.54, -15.66, 3.11], ["Mo", -10.96, -14.1, 1.55], ["Mo", -9.4, -12.53, -0.01], ["Mo", -7.84, -10.96, -1.57], ["Mo", -6.29, -9.4, -3.14], ["Mo", -4.72, -7.83, -4.72], ["Mo", -3.16, -6.24, -6.28], ["Mo", -9.41, -15.66, 3.1], ["Mo", -7.84, -14.1, 1.54], ["Mo", -6.28, -12.53, -0.02], ["Mo", -4.73, -10.98, -1.58], ["Mo", -3.24, -9.45, -3.13], ["Mo", -1.61, -7.79, -4.69], ["Mo", -6.26, -15.67, 3.11], ["Mo", -4.74, -14.17, 1.56], ["Mo", -3.13, -12.61, -0.09], ["Mo", -1.52, -10.98, -1.63], ["Mo", -14.02, -11.02, 1.55], ["Mo", -1.55, -14.11, 1.56], ["Mo", 0.02, -12.55, -0.01], ["Mo", 1.56, -14.1, 1.56], ["Mo", -15.7, -6.24, -3.17], ["Mo", -14.13, -7.71, -1.63], ["Mo", -12.54, -6.25, -3.18], ["Mo", -12.53, -9.48, 0.03], ["Mo", -10.9, -7.84, -1.63], ["Mo", -9.4, -6.27, -3.16], ["Mo", -7.85, -4.71, -4.71], ["Mo", -12.52, -12.54, 3.12], ["Mo", -10.95, -10.98, 1.56], ["Mo", -9.41, -9.4, -0.02], ["Mo", -7.84, -7.83, -1.58], ["Mo", -6.28, -6.26, -3.15], ["Mo", -4.72, -4.7, -4.71], ["Mo", -10.98, -14.1, 4.67], ["Mo", -9.4, -12.52, 3.1], ["Mo", -7.84, -10.96, 1.55], ["Mo", -6.3, -9.38, -0.02], ["Mo", -4.73, -7.82, -1.59], ["Mo", -3.17, -6.25, -3.15], ["Mo", -1.59, -4.68, -4.7], ["Mo", -9.48, -15.66, 6.27], ["Mo", -7.83, -14.04, 4.63], ["Mo", -6.27, -12.52, 3.12], ["Mo", -4.75, -10.89, 1.57], ["Mo", -3.19, -9.33, -0.02], ["Mo", -1.56, -7.79, -1.52], ["Mo", -4.69, -14.09, 4.69], ["Mo", -3.09, -12.53, 3.2], ["Mo", -1.51, -10.96, 1.64], ["Mo", 0.03, -9.4, -0.01], ["Mo", -1.56, -14.09, 4.7], ["Mo", 0.02, -12.53, 3.14], ["Mo", -12.54, -12.53, 6.25], ["Mo", -14.13, -4.68, -1.59], ["Mo", -14.11, -7.81, 1.56], ["Mo", -12.54, -6.18, 0.03], ["Mo", -10.97, -4.77, -1.63], ["Mo", -12.54, -9.39, 3.12], ["Mo", -10.96, -7.83, 1.55], ["Mo", -9.4, -6.26, -0.01], ["Mo", -7.84, -4.7, -1.58], ["Mo", -6.27, -3.13, -3.14], ["Mo", -10.98, -10.96, 4.67], ["Mo", -9.41, -9.4, 3.11], ["Mo", -7.84, -7.83, 1.55], ["Mo", -6.29, -6.25, -0.02], ["Mo", -4.72, -4.68, -1.59], ["Mo", -3.14, -3.13, -3.14], ["Mo", -10.98, -14.09, 7.82], ["Mo", -9.41, -12.59, 6.21], ["Mo", -7.82, -10.96, 4.67], ["Mo", -6.28, -9.38, 3.12], ["Mo", -4.71, -7.82, 1.56], ["Mo", -3.2, -6.25, -0.09], ["Mo", -1.57, -4.69, -1.58], ["Mo", -7.83, -14.11, 7.75], ["Mo", -6.25, -12.52, 6.25], ["Mo", -4.7, -10.95, 4.7], ["Mo", -3.13, -9.39, 3.14], ["Mo", -1.52, -7.89, 1.57], ["Mo", 0.02, -6.26, -0.02], ["Mo", -3.12, -12.52, 6.26], ["Mo", -1.56, -10.95, 4.71], ["Mo", 0.01, -9.4, 3.15], ["Mo", 0.0, -12.51, 6.26], ["Mo", 1.56, -10.96, 4.71], ["Mo", -14.13, -4.69, 1.56], ["Mo", -12.54, -6.25, 3.12], ["Mo", -10.97, -4.7, 1.57], ["Mo", -9.33, -3.14, 0.01], ["Mo", -12.54, -9.39, 6.25], ["Mo", -10.98, -7.82, 4.67], ["Mo", -9.42, -6.26, 3.11], ["Mo", -7.83, -4.69, 1.56], ["Mo", -6.27, -3.13, -0.01], ["Mo", -11.05, -10.95, 7.85], ["Mo", -9.41, -9.33, 6.22], ["Mo", -7.87, -7.88, 4.68], ["Mo", -6.24, -6.25, 3.05], ["Mo", -4.71, -4.67, 1.55], ["Mo", -3.15, -3.12, -0.02], ["Mo", -1.58, -1.56, -1.57], ["Mo", -9.48, -12.49, 9.39], ["Mo", -7.75, -10.94, 7.84], ["Mo", -6.26, -9.39, 6.26], ["Mo", -4.7, -7.84, 4.71], ["Mo", -3.17, -6.26, 3.22], ["Mo", -1.53, -4.7, 1.51], ["Mo", 0.02, -3.12, -0.03], ["Mo", -1.56, -7.83, 4.7], ["Mo", 0.02, -6.27, 3.15], ["Mo", -12.56, -3.13, 3.12], ["Mo", -12.52, -6.27, 6.24], ["Mo", -10.98, -4.7, 4.68], ["Mo", -9.4, -3.13, 3.12], ["Mo", -7.83, -1.56, 1.56], ["Mo", -7.88, -4.62, 4.69], ["Mo", -6.28, -3.12, 3.13], ["Mo", -4.71, -1.55, 1.56], ["Mo", -10.97, -14.07, 10.94]]}, "run_times": ["relaxations with the learned potential PET-MAD, and not DFT, 5 runs (55 to 212 atoms): 21 to 41 s each on 4 vCPUs (AMD EPYC).", "PBEsol relaxation, in VASP, 8 runs (200 to 212 atoms): 352 to 2,559 s each on 32 vCPUs (AMD EPYC, Intel Xeon).", "r²SCAN single point with optical matrix elements, in VASP, 6 runs (200 to 212 atoms): 2,181 to 3,937 s each on 32 vCPUs (AMD EPYC).", "PBEsol single point with optical matrix elements, in VASP, 6 runs (200 to 212 atoms): 1,168 to 2,840 s each on 32 vCPUs (AMD EPYC, Intel Xeon).", "LDA single point with optical matrix elements, in VASP, 6 runs (200 to 212 atoms): 1,130 to 4,017 s each on 32 vCPUs (AMD EPYC)."]}